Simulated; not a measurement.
{"formula": "TiMo2Te6", "space_group": "C2/m", "property": "band gap", "method": {"name": "HSE06, without phonons or spin–orbit coupling, but for the values that name the coupling", "program": "dft", "known_error": "In our tests HSE06 closed several narrow gaps, of up to 0.3 eV, and an optical one of 0.75 eV. A zero can also be false where the real crystal has a lower symmetry."}, "notes": ["The calculation keeps the crystal's symmetry, so it could miss a gap that needs orbitals or charges to order, or atoms to pair."], "values": {"band_gap_eV": 0.0, "band_gap_with_spin_orbit_eV": 0.0}, "structure": {"cell": {"a": 15.235, "b": 3.586, "c": 9.537, "beta": 113.13}, "sites": [["Ti", "2a", 0, 0, 0], ["Mo", "4i", 0.3091, 0, 0.6261], ["Te", "4i", 0.0386, 0, 0.3082], ["Te", "4i", 0.3184, 0, 0.3518], ["Te", "4i", 0.3562, 0, 0.9546]], "relaxed_in": "r²SCAN+rVV10", "starting_structure": "a calculated one from the Alexandria database"}, "ground_state": {"method": "r²SCAN+rVV10", "program": "dft", "energy_above_hull_meV_per_atom": 69, "band_gap_eV": 0.0, "band_gap_with_spin_orbit_eV": 0.0, "magnetic_order": "none"}, "notes_on_the_results": {"notes": ["When HSE06 is made self-consistent with spin–orbit coupling, there is still no gap."]}, "run_times": {"this_property": ["HSE06 single point with band energies (9 atoms, 60 k-points, bands at 10 k-points): 28 s on 16 vCPUs (AMD EPYC).", "HSE06 single point (9 atoms, 60 k-points): 20 s on 16 vCPUs (AMD EPYC).", "r²SCAN+SOC single point with band energies (9 atoms, 108 k-points, with a search for the band edges over many further k-points): 16 s on 16 vCPUs (AMD EPYC).", "HSE06+SOC single point with band energies (9 atoms, 60 k-points, bands at 4 k-points): 3.8 min on 32 vCPUs (AMD EPYC).", "r²SCAN single point (9 atoms, 60 k-points): 18 s on 4 vCPUs (Intel Xeon).", "r²SCAN single point (9 atoms, 432 k-points): 12 s on 16 vCPUs (AMD EPYC).", "r²SCAN single point with band energies (9 atoms, 180 k-points, bands at 268 k-points): 15 s on 16 vCPUs (AMD EPYC).", "Together these used 2.5 vCPU-hours."]}}